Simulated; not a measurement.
{"formula": "Cu2SnTe3", "space_group": "Imm2", "property": "Bader charges", "method": {"name": "r²SCAN+rVV10, with Bader's analysis of the density", "program": "our DFT code", "known_error": "In our tests on over 100 crystals, our DFT code's and VASP's mean charges of an element differed by 0.01 e in the median, and by about 0.3 e at most, in perchlorates, where our DFT code's match a calculation with all the electrons."}, "notes": ["A Bader charge is not an oxidation state: in a salt it's usually smaller, and in an alloy it also counts how the atoms share the space.", "Our own script averages the atoms' charges, and gives any maximum of the density on a bond between two like atoms of a non-metal or metalloid to those atoms.", "Electrons between the atoms, as in an electride, count as an atom's unless the density has a maximum there.", "The values leave out spin–orbit coupling.", "The remaining notes are on the crystal's structure and ground state.", "r²SCAN+rVV10 puts Cu's and Ag's filled d levels too high, so such a compound's gap is typically 0.6 to 1.1 eV too narrow, and can close."], "structure": {"cell": {"a": 4.337, "b": 12.916, "c": 6.045}, "sites": [["Cu", "4d", 0, 0.3297, 0], ["Sn", "2a", 0, 0, 0.0269], ["Te", "2b", 0, 0.5, 0.2202], ["Te", "4d", 0, 0.1801, 0.2776]], "relaxed_in": "r²SCAN+rVV10", "starting_structure": "a calculated one from the Materials Project"}, "values": {"mean_charges_e": {"Cu": 0.2, "Sn": 0.73, "Te": -0.38}, "mean_basin_volumes_Å3": {"Cu": 16.9, "Sn": 26.6, "Te": 36.3}}, "ground_state": {"method": "r²SCAN+rVV10", "program": "our DFT code", "energy_above_hull_meV_per_atom": 18, "magnetic_order": "none"}, "run_times": {"this_property": ["Our DFT code, r²SCAN+rVV10 single point with Bader charges (6 atoms, 540 k-points): 64 s on 4 vCPUs (AMD EPYC)."]}}